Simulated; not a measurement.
{"formula": "Rb2LiAlBr6", "space_group": "P-3m1", "property": "relaxed structure and formation energy", "method": {"name": "r²SCAN+rVV10", "program": "dft"}, "notes": ["A learned potential took the relaxation's first steps, and DFT finished it. No distortion of lower symmetry was looked for, except any that an order of spins or orbitals brings, so the crystal may be unstable against one.", "The hull is built from a list of measured and predicted phases of these elements, in the same method. Most of those were relaxed by a learned potential and then loosely by DFT, which in a few left the potential's cell as it was.", "The formation energy is relative to bcc Rb, bcc Li, fcc Al and solid Br₂.", "Our list of phases has no other structure of this formula, so none was compared.", "The gap of a halide in r²SCAN+rVV10 is typically 25 to 35% too narrow, by our tests."], "values": {"formation_energy_eV_per_atom": -1.685, "energy_above_hull_meV_per_atom": 13, "cohesive_energy_eV_per_atom": 3.28, "band_gap_eV": 3.75, "gap_is_direct": true, "least_direct_gap_eV": 3.75, "density_g_per_cm3": 3.91, "volume_Å3_per_atom": 29.05, "magnetic_order": "none", "dimensions_of_bonding": 3, "is_polar": false, "nearest_neighbours_Å": {"Al–Br": 2.51, "Li–Br": 2.65, "Rb–Br": 3.65}, "neighbours": {"Rb": "12 Br (6 at 3.65, 3 at 3.66 and 3 at 3.98 Å) [RbBr₁₂ anticuboctahedron]", "Li": "6 Br at 2.65 Å [LiBr₆ octahedron, angles 84 to 96°]", "Al": "6 Br at 2.51 Å [AlBr₆ octahedron]", "Br": "1 Al at 2.51 Å, 1 Li at 2.65 Å and 4 Rb (2 at 3.65, 1 at 3.66 and 1 at 3.98 Å)"}, "shortest_distances_of_other_pairs_Å": {"Li–Al": 3.15}, "lowest_mixture_of_other_formulas": [{"formula": "RbAlBr4", "space_group": "P2/c", "share_of_atoms": 0.6, "formation_energy_eV_per_atom": -1.587, "structure_is_by_analogy": true}, {"formula": "Rb2LiBr3", "space_group": "Pnma", "share_of_atoms": 0.3, "formation_energy_eV_per_atom": -1.908, "structure_is_from": "Alexandria"}, {"formula": "LiBr", "space_group": "Fm-3m", "share_of_atoms": 0.1, "formation_energy_eV_per_atom": -1.736, "structure_is_from": "the Materials Project"}], "energy_above_that_mixture_meV_per_atom": 13}, "structure": {"cell": {"a": 7.303, "c": 6.29}, "sites": [["Rb", "2d", "1/3", "2/3", 0.2622], ["Li", "1a", 0, 0, 0], ["Al", "1b", 0, 0, 0.5], ["Br", "6i", 0.1617, 0.8383, 0.7316]], "relaxed_in": "r²SCAN+rVV10", "before_relaxation": {"source": "a calculated one from the Alexandria database", "space_group": "P-3m1", "cell": {"a": 7.546, "c": 6.529}, "sites": [["Rb", "2d", "1/3", "2/3", 0.2885], ["Li", "1a", 0, 0, 0], ["Al", "1b", 0, 0, 0.5], ["Br", "6i", 0.1571, 0.8429, 0.728]]}}, "notes_on_the_results": {"notes": ["Through its 6 Br, Li shares faces with 2 Al. Through its 6 Br, Al shares faces with 2 Li. That count leaves out Rb.", "No moments survive from a start with parallel spins.", "The band gap is direct, at Γ."], "on_the_method": {"known_error": "On compounds with a large volume per atom in our tests, it missed measured formation enthalpies by 0.06 eV per atom and volumes by 1.7% on average. Its competing phases and elements may have used any of our builds. Put on one zero, their energies agreed within 0.13 meV per atom in nine of ten, but about one magnetic run in fifty ended in another state."}}, "run_times": {"relaxation_and_ground_state": ["The learned potential PET-MAD, first guess at the structure, which DFT may not use (10 atoms): 10 s on 4 vCPUs (AMD EPYC).", "r²SCAN+rVV10 single point, 2 runs (10 atoms): 12 s (36 k-points, spin-polarised) and 12 s (150 k-points) on 4 vCPUs (Intel Xeon).", "r²SCAN+rVV10 relaxation (10 atoms, 36 k-points, 6 steps): 9 s on 4 vCPUs (AMD EPYC).", "r²SCAN+rVV10 single point with band energies, 2 runs (10 atoms, 48 k-points): 4 s (bands at 3 k-points) and 13 s (bands at 39 k-points) on 4 vCPUs (Intel Xeon).", "Together these used 4.0 vCPU-minutes."]}}